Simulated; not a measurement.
{"formula": "Lu2WO6", "space_group": "P2_12_12_1", "property": "point defect", "of": {"defect": "interstitial O"}, "method": {"name": "r²SCAN supercell at one k-point, searched from several starting structures in PBEsol, corrected for its size, and set against HSE06's band edges", "program": "VASP 6.6.1, with our DFT code for the band edges and the permittivity, and pydefect 0.10.1 for the correction"}, "notes": ["Charges from +2 to −2 were calculated, in a supercell of 72 atoms whose images lie 10.3 Å apart. There, at one mean-value k-point, away from Γ, VASP relaxed 18 defect structures with PBEsol, and then, with r²SCAN, the best at each charge that the defect held. A relaxation stops, often at its first step in the second functional, once it is predicted to gain under 4 meV more in the first or 8 meV in the second, and that gain is counted. One that runs out of steps may have up to 50 meV left. The size correction (after Kumagai and Oba) uses a static permittivity of 17.1 to 19.3 by axis.", "Each charge's spin was chosen at a k-point that splits degenerate levels, and in PBEsol unless another came close there, so a higher one may be the true one. Only its likeliest places were calculated, so a lower one may have been missed. Only the nearest neighbours are listed, so longer bonds may be left out. In such a compound of W, HSE06's gap may be too wide as well as too narrow, and the levels' depths err with it. The edges' error also passes into the formation energies of charged states, and of those with a shallow or localised carrier.", "The remaining notes are on the crystal's structure and ground state.", "In a wide-gap oxide of Ti, V, Nb, Ta, Mo or W, the gap in r²SCAN is typically 0 to 15% below the measured edge of absorption, by our tests.", "With spin–orbit coupling a gap in r²SCAN is usually too narrow, so it needn't be nearer the real one than the gap without."], "caution": "The crystal's structure or ground state is in some doubt; see the notes after the results.", "values": {"host_band_gap_eV": 4.97, "stable_charges": [2, 1, 0, -2], "transition_levels": [{"charges": "+2/+1", "above_valence_band_eV": 1.24, "below_conduction_band_eV": 3.72}, {"charges": "+1/0", "above_valence_band_eV": 1.54, "below_conduction_band_eV": 3.43}, {"charges": "0/-2", "above_valence_band_eV": 2.64, "below_conduction_band_eV": 2.32}], "formation_energy_with_fermi_level_at_valence_band_top_eV": {"+2": -0.49, "+1": 0.75, "0": 2.29, "-1": 5.12, "-2": 7.58}, "formation_energy_with_fermi_level_in_mid_gap_eV": 2.29, "growth_for_these_energies": {"favours_the_defect": "most", "chemical_potentials_from_elements_at_0_K_eV": {"O": -1.1}, "in_equilibrium_with": ["O₂ gas at 1000 K and 1 bar"]}, "opposite_growth": {"chemical_potentials_from_elements_at_0_K_eV": {"O": -3.27}, "in_equilibrium_with": ["elemental W", "solid Lu₆WO₁₂ from the Materials Project"], "adds_to_formation_energy_eV": 2.17}, "unpaired_electrons": {"+2": 0, "+1": 1, "0": 0, "-2": 0}, "capture_of_a_carrier": {"charge_before": -1, "captures": "electron", "zero_phonon_line_eV": 2.51, "relaxation_energy_eV": 1.68, "mean_phonon_energy_meV": 61, "huang_rhys_factor": null, "classical_barrier_to_nonradiative_capture_eV": 0.1, "emission_peak_if_radiative_eV": 0.83, "emission_width_at_300_K_eV": 0.83}}, "structure": {"cell": {"a": 5.135, "b": 8.94, "c": 9.753}, "sites": [["Lu", "4a", 0.0147, 0.1038, 0.4674], ["Lu", "4a", 0.04, 0.2194, 0.8736], ["W", "4a", 0.0376, 0.4948, 0.3448], ["O", "4a", 0.09, 0.8421, 0.032], ["O", "4a", 0.1778, 0.6381, 0.8182], ["O", "4a", 0.1776, 0.9543, 0.302], ["O", "4a", 0.1975, 0.6412, 0.2345], ["O", "4a", 0.2345, 0.1155, 0.0699], ["O", "4a", 0.2468, 0.5896, 0.4955]], "relaxed_in": "r²SCAN", "starting_structure": "a calculated one from the Alexandria database"}, "ground_state": {"method": "r²SCAN", "program": "our DFT code", "energy_above_hull_meV_per_atom": 25, "magnetic_order": "none"}, "notes_on_the_results": {"notes": ["Aligned by the mean electrostatic potential, HSE06's valence-band top lies 0.78 eV below r²SCAN's, and its conduction-band bottom 0.45 eV above r²SCAN's, whose gap is 3.73 eV with the supercell's settings. These values leave out spin–orbit coupling, which narrows the ground state's gap by 0.15 eV. Unless it is said below, a deep level stays put while those edges move, so its depth changes by that edge's shift.", "The level (0/−2) takes more than one electron at once (negative U), and there the charge −1 lies 0.19 eV higher.", "At a charge of −2, it has 1 W at 1.91 Å, 2 Lu at 2.26 to 2.50 Å and 1 O at 2.31 Å, and one O atom has moved 1.1 Å away from it. At a charge of 0, it has 1 O at 1.48 Å. At a charge of +1, with one unpaired electron and 57% of the atoms' spin on one O, it has 1 O at 1.40 Å. At a charge of +2, it has 2 O at 1.48 Å.", "From its element at 0 K, whatever else that would form, it costs 1.10 eV less.", "At a charge of −1 the defect can capture an electron from the conduction-band bottom, which frees 2.51 eV. The atoms then move, by 8.2 amu^½ Å in mass-weighted distance, and give 1.68 eV to phonons, so the emission peaks at 0.83 eV. Of that relaxation, 0.43 eV is the correction for the cell's size, mostly for the ions' polarisation beyond it. The motion and its forces are only those within the cell. By the forces that set off that motion, the phonons' mean energy is 61 meV, and so the Huang–Rhys factor is 28. That makes the band 0.75 eV wide at half its height in the cold, and 0.83 eV at 300 K. The two states' parabolas cross 0.10 eV up, which is the classical barrier to capture without light. Any error in HSE06's gap passes into these energies. This capture is at the level (−1/−2), 2.45 eV above the valence-band top and 2.51 eV below the conduction-band bottom. That isn't among the levels above, since the state at a charge of −1 misses being stable by 0.19 eV where it comes nearest. In that state, with one unpaired electron and 85% of the atoms' spin on two O, it has 1 W at 1.94 Å, 1 O at 2.01 Å and 2 Lu at 2.29 to 2.43 Å, and one O atom has moved 0.9 Å away from it. Stiff modes rule the phonons' mean energy, and far softer ones the atoms' motion, so that Huang–Rhys factor can't be trusted. The electron is taken from its band's edge, though by this method it first traps itself in this crystal, by 0.68 eV, which would lower the zero-phonon line by as much. In our tests in GaN, this method's emission peaks were 0.15 to 0.9 eV too low.", "O₂ is taken as no richer than at 1000 K and 1 bar, and all else is at 0 K. With the Fermi level less than 0.24 eV above the valence-band top, or less than 1.18 eV below the conduction-band bottom, its energy is below zero, so it would form until it had pushed the Fermi level back.", "The remaining notes are on the crystal's structure and ground state.", "The crystal lies 25 meV per atom above another structure of this formula, a measured one (COD 7712111) in space group P2/c.", "The ground state's band edges weren't searched for again with spin–orbit coupling, so its gap with that may be too wide."], "on_the_method": {"known_error": "This sort of defect wasn't checked systematically, but donors' levels deeper than 0.1 eV were 0.4 eV from measured ones on average, and anion vacancies' 0.6 eV; formation energies were 0.5 eV off for Schottky and Frenkel pairs, nearly all in halides, and a like calculation of neutral oxygen vacancies was 0.8 eV off."}}, "run_times": {"this_property": ["Our DFT code, r²SCAN single point (36 atoms, 24 k-points): 34 s on 4 vCPUs (AMD EPYC).", "Our DFT code, HSE06 single point with band energies (36 atoms, 18 k-points, bands at 3 k-points): 5.7 min on 16 vCPUs (AMD EPYC).", "Our DFT code, r²SCAN single point with band energies (36 atoms, 54 k-points, bands at 4 k-points): 16 s on 16 vCPUs (AMD EPYC).", "Our DFT code, r²SCAN DFPT Γ-point phonons, permittivity and Born charges with their ground state (36 atoms, 24 k-points, further k-points of its own for the field's response): 3.0 min on 16 vCPUs (AMD EPYC).", "pydefect, finite-size charge corrections, 19 runs: 2 to 3 s each on 4 vCPUs (AMD EPYC), summing to 44 s.", "Its runs, timed or not, include those on the perfect crystal, and any on an element, but not those behind its hull of competing phases."]}}